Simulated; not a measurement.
{"formula": "TlCaZrF7", "space_group": "Cmcm", "property": "effective masses", "method": {"name": "r²SCAN without spin–orbit coupling or phonons, as the bare bands' conductivity masses, averaged over each edge's carriers at 300 K", "program": "The DFT code and BoltzTraP2 26.3.1"}, "notes": ["A carrier's mass is the harmonic mean over directions.", "The distance to the next band is the least at one k-point, among the states within 0.1 eV of the edge.", "Spin–orbit coupling on its heavy atoms can change the masses markedly.", "Coordinates of k are in the reciprocal axes of the conventional cell.", "The remaining notes are on the crystal's structure and ground state.", "The gap of a halide in r²SCAN is typically 25 to 35% too narrow, by our tests.", "With spin–orbit coupling a gap in r²SCAN is usually too narrow, so it needn't be nearer the real one than the gap without."], "caution": "Some of these results are doubtful; see the notes after them.", "structure": {"cell": {"a": 6.894, "b": 11.119, "c": 8.531}, "sites": [["Tl", "4a", 0, 0, 0], ["Ca", "4c", 0, 0.3096, 0.25], ["Zr", "4c", 0, 0.6951, 0.25], ["F", "4c", 0, 0.5119, 0.25], ["F", "8f", 0, 0.295, 0.5133], ["F", "8g", 0.1758, 0.8504, 0.25], ["F", "8g", 0.2066, 0.1432, 0.25]], "relaxed_in": "r²SCAN", "starting_structure": "a calculated one from the Materials Project"}, "values": {"electron_mass_mₑ": 1.3, "electron_masses_by_direction_mₑ": {"along a": 0.87, "along c": 1.2, "along b": 2.8}, "electron_density_of_states_mass_mₑ": 2.0, "effective_density_of_conduction_states_at_300_K_per_cm3": 7.3e+19, "conduction_bottom_at": "zone-boundary point k = (0.5, 0.5, 0)", "distance_to_the_next_conduction_band_eV": 0.24, "hole_mass_mₑ": 6.7, "hole_masses_by_direction_mₑ": {"along b": 4.0, "along c": 9.8, "along a": 11}, "hole_density_of_states_mass_mₑ": 7.9, "effective_density_of_valence_states_at_300_K_per_cm3": 5.5e+20, "valence_top_at": "zone-boundary point k = (0, 1, 0)", "distance_to_the_next_valence_band_eV": 0.0}, "ground_state": {"method": "r²SCAN", "program": "dft", "energy_above_hull_meV_per_atom": 2, "magnetic_order": "none"}, "notes_on_the_results": {"on_the_method": {"known_error": "We have no test on bands as narrow as its holes', whose masses depend strongly on the functional, and whose real carriers often hop as small polarons."}}, "run_times": {"this_property": ["r²SCAN single point with band energies, 5 runs (20 atoms, 36 k-points): from 8 s (bands at 37 k-points) to 40 s (bands at 320 k-points) on 16 vCPUs, summing to 1.7 min.", "BoltzTraP2, band interpolation and Boltzmann transport (20 atoms, 7 bands, 475 irreducible k-points): 4 s on 4 vCPUs (AMD EPYC).", "Together these used 27 vCPU-minutes."]}}